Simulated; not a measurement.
{"property": "how strain changes a hop's barrier", "host": "zinc-blende GaAs", "formula": "GaAs", "defect": "an interstitial B", "symbol": "B_i", "method": "Plane-wave PAW DFT, in a supercell of 256 sites with one k-point away from Γ, Gaussian smearing of 0.01 eV and no symmetry, at 0 K and without vibrations, dispersion or spin–orbit coupling. The starts are the lowest form and the highest saddle of the lowest path for long-range travel that a search with elastic bands had found in r²SCAN, without strain and with an older build. r²SCAN relaxed the atoms to 0.005 eV/Å without strain, and to 0.01 at each strain of the series. The saddle, to twice those forces, came from a minimum-mode search that tested its curvature and order once but not its ends, and was mostly followed by relaxations across that mode and our own Newton steps along it. HSE06 and PBEsol each moved the atoms again, without strain. Each method has its own lattice and elastic constants, and its cutoff's middle is 450 eV in r²SCAN, 390 eV in HSE06 and 390 eV in PBEsol. Each relaxed cell was searched for lower electronic states. A strained one starts from the unstrained structure and magnetic order, so another form may come lower under strain. Dipoles come from the stress less the perfect supercell's, averaged over the defect's own symmetry. Charged formation energies have Kumagai and Oba's correction, with r²SCAN's static permittivity and its slope in the strain. Their dipoles take the band edge's own slope, in place of the program's estimated offset. A barrier is a plain difference of energies.", "known_error": "This kind missed its check against measurements. The main methods missed five measured migration volumes, all small, by 93% of their mean size on average. Only one was in a host with a gap, germanium, where r²SCAN has the right sign but over twice the size. No saddle's anisotropy was checked. A migration volume can depend on the supercell's size, mostly in oxides and Ge. In r²SCAN a larger supercell changed 13 of 77 migration volumes by over 10% and 0.5 Å³, with a median of 19% among those. Ten of them were among the 32 in oxides, and two among the five in Ge.", "definitions": "Strain and stress are positive in tension. The conventional cell's a lies along x and its b in the plane of x and y, and tensors are listed as xx, yy, zz, yz, xz and xy. The elastic dipole is minus the formation energy's slope in the strain, with the atoms' chemical potentials fixed. The relaxation volume is that energy's slope in the pressure, where 1 Å³ is 6.24 meV/GPa. It's the crystal's change of volume at a fixed number of sites. An atom's listed neighbours are only its nearest, and may leave out bonds that are over about a tenth longer. A charged defect's values depend on where its electrons go, and have the Fermi level tied to the valence band's top unless they name the conduction band. Where a strain splits either edge, dipoles and slopes take its mean. The barrier is the saddle's energy over the lowest form's, which needn't lie beside it, and leaves out the defect's formation. The migration dipole is the saddle's less the mean over the lowest form's orientations, and a positive migration volume means that pressure raises the barrier. Under biaxial strain the crystal is a film on the named plane with a free face, and under uniaxial stress a bar along the named direction with free sides, both by linear elasticity. Slopes are for the printed orientation under each equivalent plane or direction. The series takes at each sign the one that lowers the energy most, as if the defect could turn, and does so for the form and the saddle separately, so it gives the easiest copy of this hop, which needn't be enough for long-range travel. The barrier's slopes hold only while a strain splits the lowest form's orientations by less than kT.", "notes": ["Another form lay within 0.15 eV of the lowest, and could fall below it under strain.", "This charge needn't be the stable one at a given Fermi level."], "host_crystal": {"space_group": "F-43m", "a_b_c_Å": {"r²SCAN": [5.668, 5.668, 5.668], "HSE06": [5.684, 5.684, 5.684], "PBEsol": [5.659, 5.659, 5.659]}, "volume_per_atom_Å3": {"r²SCAN": 22.76, "HSE06": 22.95, "PBEsol": 22.66}, "bulk_modulus_GPa": {"r²SCAN": 72, "HSE06": 72, "PBEsol": 69}, "elastic_constants_in_r²SCAN_GPa": {"C11": 117, "C12": 50, "C44": 60}, "band_gap_eV": {"r²SCAN": 0.96, "HSE06": 1.28, "PBEsol": 0.43}, "gap_under_pressure_meV_per_GPa": {"r²SCAN": 110.7, "HSE06": 117.0, "PBEsol": 107.0}}, "lowest_form": {"charge": -1, "net_spin_μB": 0, "structure_in_r²SCAN": {"point_group_within_0.04_Å": "m", "in_words": "One B lies between the sites, with 1 Ga at 1.99 Å, 2 As at 2.06 Å and 1 Ga at 2.14 Å. One Ga has 1 B at 1.99 Å and 2 As at 2.37 to 2.40 Å, and lies 0.84 Å from a site of Ga, which in the perfect crystal has 4 neighbours at a mean 2.45 Å. One Ga lies between the sites, with 1 B at 2.14 Å and 3 As at 2.48 to 2.49 Å. A site of Ga, which in the perfect crystal has 4 neighbours at a mean 2.45 Å, is empty, with 1 As at 2.20 Å and 3 As at 2.47 to 2.58 Å from its middle. The host's other largest moves are As by 0.48 Å, As by 0.31 Å, As by 0.31 Å and As by 0.30 Å.", "nearest_atoms_Å": ["Ga -1.28 -1.04 -1.28", "B -0.86 0.86 -0.86", "Ga 0.62 0.39 0.62", "As 0.06 1.49 -2.60", "As -2.60 1.49 0.06", "As 2.78 -1.50 2.78", "As -2.85 -1.87 -2.85", "As 0.26 -2.06 0.26", "As 0.05 1.26 2.88", "As 2.88 1.26 0.05"]}, "Bader_charges_and_volumes_in_r²SCAN": "B -0.26 e and 11.3 Å³; Ga +0.64 e and 17.9 Å³; Ga +0.75 e and 15.5 Å³; the perfect host's As -0.77 e and 28.9 Å³; the perfect host's Ga +0.77 e and 16.6 Å³", "elastic_dipole_eV": {"r²SCAN": [1.3, 15.5, 1.3, -1.0, 2.5, -1.0], "HSE06": [0.9, 15.1, 0.9, -1.0, 2.4, -1.0], "PBEsol": [0.3, 12.7, 0.3, -0.7, 2.0, -0.7]}, "relaxation_volume_Å3": {"r²SCAN": 13.3, "HSE06": 12.6, "PBEsol": 10.2}, "relaxation_volume_with_the_Fermi_level_at_the_conduction_band_Å3": {"r²SCAN": -4.4, "HSE06": -6.2, "PBEsol": -6.9}}, "saddle": {"charge": -1, "net_spin_μB": 0, "structure_in_r²SCAN": {"point_group_within_0.04_Å": "1", "in_words": "One B lies between the sites, with 1 Ga at 2.01 Å, 1 As at 2.03 Å and 1 Ga at 2.22 Å. One As has 1 B at 2.03 Å and 3 Ga at 2.41 to 2.53 Å, and lies 0.75 Å from a site of As, which in the perfect crystal has 4 neighbours at a mean 2.45 Å. The host's other largest moves are Ga by 0.80 Å.", "nearest_atoms_Å": ["As -0.94 -0.33 -0.21", "B 0.94 0.33 0.21", "Ga 1.12 1.59 1.76", "Ga 1.14 -1.31 -1.27", "Ga -2.01 -1.34 1.70", "Ga -2.00 1.55 -1.29", "Ga 3.17 1.14 -0.83"]}, "Bader_charges_and_volumes_in_r²SCAN": "B -0.47 e and 14.8 Å³; As -0.65 e and 26.7 Å³", "elastic_dipole_eV": {"r²SCAN": [5.4, 6.1, 9.1, 1.6, 0.4, 0.9], "HSE06": [5.2, 5.9, 8.8, 1.5, 0.1, 0.9], "PBEsol": [4.5, 4.7, 7.5, 0.9, -0.7, -0.1]}, "relaxation_volume_Å3": {"r²SCAN": 15.2, "HSE06": 14.7, "PBEsol": 12.8}, "relaxation_volume_with_the_Fermi_level_at_the_conduction_band_Å3": {"r²SCAN": -2.5, "HSE06": -4.0, "PBEsol": -4.3}}, "hop": {"largest_moves_between_its_ends": "Ga by (0.9, 0.6, -0.7) Å, B by (-0.6, -0.5, -0.3) Å and As by (-0.8, -0.1, -0.1) Å", "barrier_eV": {"r²SCAN": 0.92, "HSE06": 0.99, "PBEsol": 0.97}, "migration_dipole_eV": {"r²SCAN": [-0.6, 0.1, 3.1, 1.6, 0.4, 0.9], "HSE06": [-0.5, 0.3, 3.1, 1.5, 0.1, 0.9], "PBEsol": [0.1, 0.3, 3.1, 0.9, -0.7, -0.1]}, "migration_volume_Å3": {"r²SCAN": 1.9, "HSE06": 2.2, "PBEsol": 2.6}, "slopes_of_the_barrier": {"meV_per_%_of_biaxial_strain": {"(0 0 1)": {"r²SCAN": 31, "HSE06": 29, "PBEsol": 24}, "(0 1 0)": {"r²SCAN": -24, "HSE06": -24, "PBEsol": -29}, "(1 0 0)": {"r²SCAN": -37, "HSE06": -38, "PBEsol": -33}}, "meV_per_%_of_strain_under_uniaxial_stress": {"[1 1 0]": {"r²SCAN": 6, "HSE06": 5, "PBEsol": 13}, "[1 -1 0]": {"r²SCAN": 24, "HSE06": 23, "PBEsol": 11}, "[1 0 -1]": {"r²SCAN": -7, "HSE06": -11, "PBEsol": -22}, "[0 1 1]": {"r²SCAN": -34, "HSE06": -34, "PBEsol": -25}, "[0 1 -1]": {"r²SCAN": -2, "HSE06": -3, "PBEsol": -7}, "[1 0 1]": {"r²SCAN": -16, "HSE06": -13, "PBEsol": -7}}}, "classical_rates_with_an_assumed_prefactor_of_1e13_per_s": {"at_400_°C": {"log10_of_hops_per_s": {"r²SCAN": 6.1, "HSE06": 5.6, "PBEsol": 5.8}, "factor_at_1_GPa_of_pressure": {"r²SCAN": 0.82, "HSE06": 0.79, "PBEsol": 0.76}, "range_of_the_methods_in_decades": 0.5}}}, "agreement_of_the_methods": "Each of the defect's volumes and slopes has 3 methods. Of the 13 that aren't close to zero, they agree on every sign, and their range is a median 27% of the largest size.", "series_in_r²SCAN": {"hydrostatic_pressure": {"volume_change_%": [-1.5, 0.0, 1.5], "pressure_GPa": [1.13, 0.0, -1.05], "lowest_form": {"mean_distance_from_B_to_its_2_nearest_Ga_Å": [2.061, 2.067, 2.072]}, "saddle": {"mean_distance_from_B_to_its_2_nearest_Ga_Å": [2.108, 2.115, 2.121]}, "barrier_eV": [0.936, 0.922, 0.911]}, "biaxial_strain_on_(0 0 1)_unless_another_is_named": {"strain_%": [-2.0, -1.0, 0.0, 1.0, 2.0], "stress_GPa": [-2.68, -1.29, 0.0, 1.2, 2.31], "volume_change_per_unit_strain": 1.15, "lowest_form": {"plane": ["(0 1 0)", "(0 1 0)", null, "(0 0 1)", "(0 0 1)"], "mean_distance_from_B_to_its_2_nearest_Ga_Å": [2.058, 2.062, 2.067, 2.071, 2.075]}, "saddle": {"plane": ["(0 0 1)", "(0 0 1)", null, "(1 0 0)", "(1 0 0)"], "mean_distance_from_B_to_its_2_nearest_Ga_Å": [2.098, 2.107, 2.115, 2.122, 2.132]}, "barrier_eV": [1.193, 1.062, 0.922, 0.973, 1.023]}, "uniaxial_stress_along_[1 1 0]_unless_another_is_named": {"strain_%": [-1.0, 0.0, 1.0], "stress_GPa": [-1.26, 0.0, 1.19], "volume_change_per_unit_strain": 0.56, "lowest_form": {"direction": ["[1 0 -1]", null, "[1 -1 0]"], "mean_distance_from_B_to_its_2_nearest_Ga_Å": [2.064, 2.067, 2.068]}, "saddle": {"direction": ["[1 -1 0]", null, "[0 1 1]"], "mean_distance_from_B_to_its_2_nearest_Ga_Å": [2.112, 2.115, 2.129]}, "barrier_eV": [1.008, 0.922, 0.942]}}, "run_times": ["r²SCAN relaxation and search for lower states of the perfect supercell, in the DFT code (256 atoms): 281 s on 32 vCPUs (AMD EPYC).", "r²SCAN relaxation and search for lower states, in the DFT code (257 atoms): 317 s on 32 vCPUs (AMD EPYC).", "r²SCAN relaxations and searches for lower states under strain of the perfect supercell, in the DFT code, 7 runs (256 atoms): 473 to 864 s each on 32 vCPUs (AMD EPYC).", "r²SCAN relaxations and searches for lower states under strain, in the DFT code (257 atoms): 2,635 s on 32 vCPUs (AMD EPYC).", "r²SCAN saddle search and search for lower states, in the DFT code (257 atoms): 3,764 s on 32 vCPUs (Intel Xeon).", "r²SCAN saddle searches and searches for lower states under strain, in the DFT code (257 atoms): 6,865 s on 32 vCPUs (Intel Xeon).", "HSE06 relaxation and search for lower states of the perfect supercell, in the DFT code (256 atoms): 90 s on one H200.", "HSE06 relaxation and search for lower states, in the DFT code (257 atoms): 114 s on one H100.", "HSE06 saddle search and search for lower states, in the DFT code (257 atoms): 111 s on one H100.", "PBEsol relaxation and search for lower states of the perfect supercell, in the DFT code (256 atoms): 171 s on 32 vCPUs (AMD EPYC).", "PBEsol relaxation and search for lower states, in the DFT code (257 atoms): 253 s on 32 vCPUs (AMD EPYC).", "PBEsol saddle search and search for lower states, in the DFT code (257 atoms): 871 s on 32 vCPUs (Intel Xeon)."]}